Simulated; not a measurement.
{"formula": "HgMnCl4", "space_group": "R-3m", "property": "Bader charges", "method": {"name": "r²SCAN+U+rVV10 (U = 1.7 eV on Mn), with Bader's analysis of the density", "program": "our DFT code", "known_error": "In our tests on over 100 crystals, our DFT code's and VASP's mean charges of an element differed by 0.01 e in the median, and by about 0.3 e at most, in perchlorates, where our DFT code's match a calculation with all the electrons."}, "notes": ["Sites are numbered by element in the order of the structure's list, and are given only where an element's atoms differ by 0.05 e or more.", "A Bader charge is not an oxidation state: in a salt it's usually smaller, and in an alloy it also counts how the atoms share the space.", "Our own script averages the atoms' charges, and gives any maximum of the density on a bond between two like atoms of a non-metal or metalloid to those atoms.", "The values leave out spin–orbit coupling.", "The remaining notes are on the crystal's structure and ground state.", "In our tests on five chlorides and bromides, the gap in r²SCAN with a U was up to 1.5 eV too narrow.", "r²SCAN+U+rVV10 can choose the wrong magnetic order, or give one to a crystal that really has none."], "caution": "The crystal's structure or ground state is in some doubt; see the notes after the results.", "values": {"mean_charges_e": {"Hg": 0.94, "Mn": 1.46, "Cl": -0.6}, "charges_of_unlike_sites_e": {"Cl1": -0.73, "Cl2": -0.47}, "mean_basin_volumes_Å3": {"Hg": 19.0, "Mn": 11.6, "Cl": 28.5}}, "structure": {"cell": {"a": 3.787, "c": 35.011}, "sites": [["Hg", "3a", 0, 0, 0], ["Mn", "3b", 0, 0, 0.5], ["Cl", "6c", 0, 0, 0.2051], ["Cl", "6c", 0, 0, 0.377]], "relaxed_in": "r²SCAN+U+rVV10 (U = 1.7 eV on Mn)", "starting_structure": "a calculated one, made by putting other elements into a structure from the Materials Project or the Crystallography Open Database and relaxing it with the learned potential PET-OMat"}, "ground_state": {"method": "r²SCAN+U+rVV10", "program": "our DFT code", "energy_above_hull_meV_per_atom": 22, "magnetic_order": "ferromagnetic", "kind_of_order_is_decided_in_this_method": false}, "notes_on_the_results": {"notes": ["The remaining notes are on the crystal's structure and ground state.", "The magnetic order is undecided, since the lowest states are too close to rank with confidence."]}, "run_times": {"this_property": ["Our DFT code, r²SCAN+U+rVV10 single point with Bader charges (6 atoms, 338 k-points, spin-polarised): 48 s on 4 vCPUs (Intel Xeon)."]}}